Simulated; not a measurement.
{"material": "ZrO2 with Ce on 12.5% of the cation sites, with the dopants filling adjacent cation planes in turn, normal to the polar phase's a axis, stress-free", "series": ["ZrO2 with 4 Ce on cation sites, in a cell of 32 formula units, stress-free: the dopants' arrangement changes", "ZrO2 with 4 X on cation sites, in a cell of 32 formula units, with the dopants filling adjacent cation planes in turn, normal to the polar phase's a axis, stress-free: the element X changes"], "method": "Plane-wave PAW DFT in our DFT code, with static nuclei, in a neutral periodic cell of 32 formula units, Zr28Ce4O64. Structures were searched with the learned potential PET-MAD, which also proposed the steps, and relaxed on r²SCAN+rVV10's forces at the k-point (¼, ¼, ¼). Values in r²SCAN, PBEsol and LDA are each relaxed again in that functional, on its own lattice, and HSE06's are single points on the r²SCAN+rVV10 structures. Energies, gaps and charges are taken on four k-points that include Γ, after a search for lower electronic states, which also tries spin in the main method, and in the others if the gap is narrow. A gap is between the last filled and the first empty level there, a defect's included. The smooth cutoff is centred at 570 eV, or 510 eV in HSE06. The cell's edges are free and its angles held, but for the monoclinic phase's own. The polar phase's long axis is a, its polar and spacer layers alternate along b, and its polar axis is c. Space groups are those of the pure oxides. Each phase was tested for a plateau by relaxing its atoms further, towards 0.001 eV/Å, and then its cell if they moved, and any fall of over 0.5 meV per formula unit was kept. Coordinations are Hoppe's effective ones, with their weighted bond lengths. The search for the tetragonal phase leans against forms in which Hf and Zr lose their eighth bond, and of two searches for a sevenfold phase, one that keeps it whole is preferred to one that half collapses. Two cells' levels are lined up by the mean electrostatic potential at their O atoms. There is no vibrational, surface or interface energy.", "known_errors": ["The checks against measurements give mean differences, for r²SCAN+rVV10 unless another method is named. Our marks were set beforehand. A value's is in brackets, and changes between compositions or stresses have to be within 50% of their size, with 80% going the right way.", "The polar phase's lattice constants, against measured ones of HfO2 with Ce, Y or Zr and of ZrO2: 0.6% off on 16 values (mark 1%). This met our marks.", "The HSE06 gap, against a film of Hf0.5Zr0.5O2: 6% too high on 1 value (mark 10%). This met our marks.", "The tetragonal phase's energy over the monoclinic's at 0 K, against the heats of that change in hot HfO2 and ZrO2: 28% too high on 2 values (mark 30%); the change is 98% off. This missed our marks.", "Whether the dopants with which one lab found a high remanent polarisation (Y, La, Sr, Ba, Nd, Sm and Er) favour polar over monoclinic HfO2, at 6.25%, more than those with a low one (Al, Ga, In, Mg, Co and Ni): 42 of 42 pairs go the right way. This met our marks. The order within either group wasn't tested.", "Which way HfO2's phases move with more Y, Sr, Ba, Mg or Ce, against experiment: 5 of 6 go the right way. This met our marks. The wrong one is Mg's.", "Other dopants weren't checked, nor the effects of vacancies or strain.", "VASP's r²SCAN+rVV10 differs by 6% on 23 energies (of 36 meV per formula unit on average).", "In undoped crystals, on 33 energies (of 47 meV per formula unit on average), the differences from the RPA are 6% for r²SCAN+rVV10, 33% for r²SCAN, 13% for PBEsol, 35% for LDA and 50% for HSE06.", "A doped cell's stress-free phases are searched twice, the second time harder. So a lower form may remain.", "Another quasi-random arrangement of the dopants changed 84 energies between phases by 24% on average, and 28 meV per formula unit at most."], "energy_over_the_polar_phase_meV_per_formula_unit": {"monoclinic (P2₁/c)": {"r²SCAN+rVV10": -16.3, "r²SCAN": -32.0, "PBEsol": -35.1, "LDA": -21.3, "HSE06": -44.1, "methods_agree_on_the_sign": "yes"}, "antipolar orthorhombic (Pbca)": {"r²SCAN+rVV10": -9.2, "r²SCAN": -5.1, "PBEsol": -6.0, "LDA": -8.0, "HSE06": -2.2, "methods_agree_on_the_sign": "yes"}, "tetragonal (P4₂/nmc)": {"r²SCAN+rVV10": 9.6, "r²SCAN": 15.1, "PBEsol": 5.9, "LDA": -14.3, "HSE06": 15.5, "methods_agree_on_the_sign": "no"}}, "lowest_of_these": {"r²SCAN+rVV10": "monoclinic", "r²SCAN": "monoclinic", "PBEsol": "monoclinic", "LDA": "monoclinic", "HSE06": "monoclinic"}, "changes": {"from": "ZrO2 with Ce on 12.5% of the cation sites, stress-free", "the polar phase's own energy, in meV per formula unit": {"r²SCAN+rVV10": 6.1, "r²SCAN": 6.6, "PBEsol": 6.4, "LDA": 6.8, "HSE06": 6.9, "methods_agree_on_the_sign": "yes"}, "the monoclinic (P2₁/c) phase's energy over the polar phase's, in meV per formula unit": {"r²SCAN+rVV10": -9.0, "r²SCAN": -6.7, "PBEsol": -7.5, "LDA": -9.5, "HSE06": -1.4, "methods_agree_on_the_sign": "too close to tell"}, "the antipolar orthorhombic (Pbca) phase's energy over the polar phase's, in meV per formula unit": {"r²SCAN+rVV10": -4.6, "r²SCAN": -4.5, "PBEsol": -4.1, "LDA": -4.6, "HSE06": -4.1, "methods_agree_on_the_sign": "yes"}, "the tetragonal (P4₂/nmc) phase's energy over the polar phase's, in meV per formula unit": {"r²SCAN+rVV10": 2.4, "r²SCAN": 1.9, "PBEsol": 1.8, "LDA": 1.8, "HSE06": 0.7, "methods_agree_on_the_sign": "too close to tell"}, "the polar phase's gap, in eV": {"r²SCAN+rVV10": -0.02, "r²SCAN": -0.03, "PBEsol": -0.03, "LDA": -0.01, "HSE06": -0.02, "methods_agree_on_the_sign": "too close to tell"}, "the polar phase's last filled and first empty levels, in eV": {"HSE06": [-0.01, -0.03]}}, "phases": {"polar orthorhombic (Pca2₁)": {"search": "PET-MAD relaxed 51 starts, of which 51 kept this phase, and r²SCAN+rVV10 refined 2.", "r²SCAN+rVV10": {"a_b_c_A": [5.311, 5.113, 5.13], "volume_per_cation_site_A3": 34.83, "by_element": {"Ce": {"coordination": 6.7, "bond_A": 2.265, "bader_charge_e": 2.41}, "Zr": {"coordination": 6.7, "bond_A": 2.152, "bader_charge_e": 2.69}, "O": {"coordination": 3.4, "bond_A": 2.161, "bader_charge_e": -1.33}}, "mean_anion_shifts_from_fluorite_A": {"tetragonal_along_a": 0.354, "polar_along_c": 0.28, "antipolar_along_c": 0.279}, "rms_shift_from_the_pure_phase_A": 0.08}, "r²SCAN": {"a_b_c_A": [5.326, 5.124, 5.146]}, "PBEsol": {"a_b_c_A": [5.294, 5.103, 5.119]}, "LDA": {"a_b_c_A": [5.249, 5.069, 5.08]}, "gap_eV": {"r²SCAN+rVV10": 2.28, "r²SCAN": 2.24, "PBEsol": 2.0, "LDA": 2.07, "HSE06": 3.85}}, "monoclinic (P2₁/c)": {"search": "PET-MAD relaxed 51 starts, of which 51 kept this phase, and r²SCAN+rVV10 refined 2.", "r²SCAN+rVV10": {"a_b_c_A": [5.319, 5.181, 5.27], "angles_deg": [90.0, 90.0, 98.6], "volume_per_cation_site_A3": 35.9, "by_element": {"Ce": {"coordination": 6.7, "bond_A": 2.257, "bader_charge_e": 2.4}, "Zr": {"coordination": 6.7, "bond_A": 2.148, "bader_charge_e": 2.68}, "O": {"coordination": 3.4, "bond_A": 2.159, "bader_charge_e": -1.32}}}, "r²SCAN": {"a_b_c_A": [5.372, 5.21, 5.262], "angles_deg": [90.0, 90.0, 99.0]}, "PBEsol": {"a_b_c_A": [5.334, 5.186, 5.245], "angles_deg": [90.0, 90.0, 99.2]}, "LDA": {"a_b_c_A": [5.269, 5.142, 5.216], "angles_deg": [90.0, 90.0, 99.0]}, "gap_eV": {"r²SCAN+rVV10": 2.36, "r²SCAN": 2.31, "PBEsol": 2.08, "LDA": 2.14, "HSE06": 3.91}, "last_filled_and_first_empty_levels'_shifts_from_the_polar_phase_eV": {"HSE06": [-0.02, 0.03]}}, "antipolar orthorhombic (Pbca)": {"search": "PET-MAD relaxed 51 starts, of which 51 kept this phase, and r²SCAN+rVV10 refined 2.", "r²SCAN+rVV10": {"a_b_c_A": [5.302, 5.085, 5.127], "volume_per_cation_site_A3": 34.56, "by_element": {"Ce": {"coordination": 6.8, "bond_A": 2.269, "bader_charge_e": 2.41}, "Zr": {"coordination": 6.8, "bond_A": 2.155, "bader_charge_e": 2.69}, "O": {"coordination": 3.4, "bond_A": 2.163, "bader_charge_e": -1.33}}}, "r²SCAN": {"a_b_c_A": [5.311, 5.099, 5.143]}, "PBEsol": {"a_b_c_A": [5.287, 5.076, 5.115]}, "LDA": {"a_b_c_A": [5.248, 5.041, 5.074]}, "gap_eV": {"r²SCAN+rVV10": 2.33, "r²SCAN": 2.3, "PBEsol": 2.07, "LDA": 2.11, "HSE06": 3.91}, "last_filled_and_first_empty_levels'_shifts_from_the_polar_phase_eV": {"HSE06": [-0.09, -0.03]}}, "tetragonal (P4₂/nmc)": {"search": "PET-MAD relaxed 51 starts, of which 51 kept this phase, and r²SCAN+rVV10 refined 2.", "r²SCAN+rVV10": {"a_b_c_A": [5.237, 5.122, 5.123], "volume_per_cation_site_A3": 34.36, "by_element": {"Ce": {"coordination": 7.3, "bond_A": 2.281, "bader_charge_e": 2.4}, "Zr": {"coordination": 6.8, "bond_A": 2.166, "bader_charge_e": 2.7}, "O": {"coordination": 3.4, "bond_A": 2.177, "bader_charge_e": -1.33}}, "rms_shift_from_the_pure_phase_A": 0.07, "share_of_Hf_and_Zr_with_eight_bonds_of_those_that_vacancies_allow": 1}, "r²SCAN": {"a_b_c_A": [5.266, 5.134, 5.135]}, "PBEsol": {"a_b_c_A": [5.21, 5.109, 5.109]}, "LDA": {"a_b_c_A": [5.143, 5.07, 5.071]}, "gap_eV": {"r²SCAN+rVV10": 2.57, "r²SCAN": 2.51, "PBEsol": 2.28, "LDA": 2.35, "HSE06": 4.1}, "last_filled_and_first_empty_levels'_shifts_from_the_polar_phase_eV": {"HSE06": [-0.09, 0.16]}}, "non-polar orthorhombic (Pbcn)": {"search": "PET-MAD relaxed 27 starts, of which 0 kept this phase, and r²SCAN+rVV10 refined 2.", "not_found": "In r²SCAN+rVV10 it relaxed to a structure nearer to the tetragonal phase. It ended 0.07 Å rms from the pure tetragonal phase, with 0 atoms over 0.7 Å from its sites, and 3% of the way to the antipolar phase. That end lies at +9.6 meV per formula unit from the polar phase."}}, "r²SCAN+rVV10_structure_of_the_polar_phase": {"cell_A": [[10.622, 0.0, 0.0], [0.0, 10.225, 0.0], [0.0, 0.0, 10.261]], "fractional_positions": {"Ce": "0.0126 0.0047 0.0054; 0.0092 0.0022 0.5026; 0.9896 0.2521 0.2571; 0.9868 0.7403 0.7494", "Zr": "0.9851 0.2456 0.7520; 0.0154 0.5084 0.9972; 0.0170 0.5102 0.5006; 0.9840 0.7356 0.2479; 0.2407 0.0061 0.2531; 0.2398 0.0134 0.7498; 0.2670 0.2416 0.9991; 0.2667 0.2409 0.4979; 0.2368 0.5120 0.2477; 0.2383 0.5049 0.7513; 0.2698 0.7397 0.9988; 0.2706 0.7394 0.4999; 0.5158 0.0085 0.9996; 0.5162 0.0071 0.4991; 0.4842 0.2423 0.2496; 0.4845 0.2420 0.7493; 0.5146 0.5068 0.9988; 0.5145 0.5078 0.4992; 0.4852 0.7427 0.2488; 0.4852 0.7430 0.7494; 0.7315 0.0101 0.2485; 0.7320 0.0111 0.7495; 0.7623 0.2431 0.9989; 0.7598 0.2450 0.5052; 0.7312 0.5093 0.2483; 0.7315 0.5081 0.7486; 0.7603 0.7390 0.0018; 0.7617 0.7373 0.4954", "O": "0.1445 0.1391 0.1255; 0.1281 0.1410 0.3766; 0.1370 0.1513 0.6275; 0.1228 0.1495 0.8726; 0.0698 0.4235 0.1735; 0.1756 0.4022 0.4204; 0.0652 0.4139 0.6834; 0.1843 0.4073 0.9293; 0.1358 0.6499 0.1239; 0.1173 0.6408 0.3732; 0.1425 0.6357 0.6197; 0.1223 0.6363 0.8777; 0.0699 0.9091 0.1998; 0.1919 0.9040 0.4322; 0.0720 0.9218 0.6929; 0.1874 0.9025 0.9253; 0.3881 0.1071 0.1262; 0.3691 0.1054 0.3767; 0.3854 0.1072 0.6254; 0.3679 0.1064 0.8768; 0.3159 0.3420 0.1787; 0.4303 0.3429 0.4277; 0.3181 0.3415 0.6770; 0.4319 0.3422 0.9257; 0.3853 0.6066 0.1252; 0.3668 0.6058 0.3750; 0.3881 0.6066 0.6260; 0.3679 0.6060 0.8748; 0.3209 0.8408 0.1771; 0.4366 0.8398 0.4268; 0.3183 0.8410 0.6786; 0.4357 0.8409 0.9286; 0.6319 0.1453 0.1250; 0.6119 0.1430 0.3761; 0.6316 0.1431 0.6261; 0.6129 0.1432 0.8753; 0.5642 0.4091 0.1774; 0.6798 0.4089 0.4269; 0.5666 0.4070 0.6751; 0.6791 0.4085 0.9281; 0.6322 0.6432 0.1263; 0.6145 0.6429 0.3750; 0.6330 0.6447 0.6255; 0.6142 0.6432 0.8759; 0.5687 0.9078 0.1763; 0.6832 0.9080 0.4265; 0.5668 0.9094 0.6784; 0.6843 0.9090 0.9272; 0.8728 0.1095 0.1275; 0.8548 0.1124 0.3771; 0.8788 0.1158 0.6307; 0.8597 0.1127 0.8726; 0.8131 0.3491 0.1737; 0.9276 0.3426 0.4475; 0.8132 0.3417 0.6873; 0.9353 0.3385 0.9347; 0.8826 0.6078 0.1217; 0.8653 0.5997 0.3702; 0.8757 0.6003 0.6183; 0.8611 0.5992 0.8760; 0.8188 0.8433 0.1788; 0.9327 0.8223 0.4290; 0.8176 0.8521 0.6647; 0.9260 0.8289 0.9356"}}, "run_times": ["one phase's search with PET-MAD, and its r²SCAN+rVV10 relaxations in our DFT code, 10 runs (96 atoms): 167 to 452 s each on 8 vCPUs (AMD EPYC, AMD EPYC 9755, Intel Xeon).", "tighter r²SCAN+rVV10 relaxations of the phases in our DFT code, 4 runs (96 atoms): 55 to 155 s each on 8 vCPUs (AMD EPYC, Intel Xeon).", "r²SCAN+rVV10 single points in our DFT code, with a search for lower electronic states and Bader charges (96 atoms): 1,520 s on 8 vCPUs (AMD EPYC).", "the phases, bands and saddle relaxed again in r²SCAN, in our DFT code, with steps from PET-MAD (96 atoms): 1,621 s on 8 vCPUs (AMD EPYC).", "tighter r²SCAN relaxations of the phases in our DFT code (96 atoms): 222 s on 8 vCPUs (AMD EPYC).", "r²SCAN single points in our DFT code, with a search for lower electronic states (96 atoms): 927 s on 8 vCPUs (AMD EPYC).", "the phases, bands and saddle relaxed again in PBEsol, in our DFT code, with steps from PET-MAD (96 atoms): 1,321 s on 8 vCPUs (AMD EPYC).", "tighter PBEsol relaxations of the phases in our DFT code (96 atoms): 315 s on 8 vCPUs (Intel Xeon).", "PBEsol single points in our DFT code, with a search for lower electronic states (96 atoms): 565 s on 8 vCPUs (Intel Xeon).", "the phases, bands and saddle relaxed again in LDA, in our DFT code, with steps from PET-MAD (96 atoms): 1,414 s on 8 vCPUs (AMD EPYC).", "tighter LDA relaxations of the phases in our DFT code (96 atoms): 115 s on 8 vCPUs (AMD EPYC).", "LDA single points in our DFT code, with a search for lower electronic states (96 atoms): 323 s on 8 vCPUs (AMD EPYC).", "HSE06 single points in our DFT code, with a search for lower electronic states (96 atoms): 3,089 s on 16 vCPUs (AMD EPYC)."]}